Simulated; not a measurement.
{"formula": "Pr4Si2O7Se3", "space_group": "I4_1/amd", "property": "orbital make-up of the electronic states", "method": {"name": "r²SCAN, with Löwdin's projections of the states", "program": "our DFT code", "known_error": "In our tests on 61 crystals, our DFT code and VASP agreed within 0.05 eV on a centre and 1 point on a share nine times in ten, but another choice of orbitals often changes a share by 10 to 60% of itself, and typically moves a centre by 0.1 eV, or by 0.3 for an early metal's d and 0.7 for a metal's p."}, "notes": ["Our DFT code projects the states on free atoms' orbitals, made orthogonal by Löwdin's method, and our own script averages over energy, so counts and shares are approximate.", "A shell's centre is the mean energy of the middle 80% of its filled states, over all its element's atoms, and its marks are the means around their 10% and 90% points. Its count includes its share of the bonds, so a formally empty shell has one too.", "What a shell has below the lowest energy that is counted, as in the 2s bands of N, O and F, is left out, so its count can be short.", "Energies are from the valence-band top, and states are counted down to −12 eV. A shell may have gaps between its marks, so its centre is a mean and needn't be a level. Weight in a distant band can pull a mark far out, and the centre too.", "The shares of the highest filled and the lowest empty state are means over any states that are degenerate with them. Those within 0.3 eV can differ, since a flatter band nearby can outweigh that state.", "The rest of the states lies in shells that aren't named, such as most elements' outer s, or in no orbital, as between the atoms. Most metals' empty p shells aren't projected on, so their neighbours' counts and shares take in part of that weight.", "The d shell of Pr is wide enough to take in part of the neighbours' states, so its weight in the filled states can be too high.", "These states are calculated without spin–orbit coupling, which would split Se 4p.", "The remaining notes are on the crystal's structure and ground state.", "Pr is calculated as trivalent, with its 4f electrons held in the core, so their moment and levels are left out. Its PAW file is pslibrary's, regenerated with an added f projector that was set by agreement with VASP.", "Pr's filled 4f level can really lie above the anions' bands, and narrow the gap greatly.", "The gap in r²SCAN is usually too narrow, unless a real 4f level lies inside it."], "values": {"filled_shells": {"Pr 5d": {"electrons_per_atom": 1.4, "centre_eV": -3.54, "lower_mark_eV": -8.6, "upper_mark_eV": -1.1}, "Si 3p": {"electrons_per_atom": 0.9, "centre_eV": -6.1, "lower_mark_eV": -8.0, "upper_mark_eV": -4.5}, "O 2p": {"electrons_per_atom": 5.0, "centre_eV": -4.49, "lower_mark_eV": -7.0, "upper_mark_eV": -2.8}, "Se 4p": {"electrons_per_atom": 4.7, "centre_eV": -1.55, "lower_mark_eV": -3.0, "upper_mark_eV": -0.5}}, "shares_within_0.3_eV_of_the_valence_band_top_percent": {"Se 4p": 81, "O 2p": 11, "Pr 5d": 6, "the rest": 2}, "shares_within_0.3_eV_of_the_conduction_band_bottom_percent": {"Pr 5d": 81, "O 2p": 3, "Se 4p": 2, "Si 3p": 1, "the rest": 13}, "shares_of_the_highest_filled_state_percent": {"Se 4p": 90, "Pr 5d": 5, "O 2p": 3, "the rest": 1}, "shares_of_the_lowest_empty_state_percent": {"Pr 5d": 80, "O 2p": 4, "Si 3p": 1, "the rest": 14}}, "structure": {"origin_choice": 2, "cell": {"a": 12.203, "c": 14.601}, "sites": [["Pr", "16g", 0.1722, 0.4222, 0.875], ["Pr", "16h", 0, 0.0097, 0.3343], ["Si", "16h", 0, 0.1261, 0.094], ["O", "8e", 0, 0.25, 0.1385], ["O", "16h", 0, 0.0256, 0.1695], ["O", "32i", 0.1168, 0.1094, 0.0416], ["Se", "4a", 0, 0.75, 0.125], ["Se", "4b", 0, 0.25, 0.375], ["Se", "16f", 0.3532, 0, 0]], "relaxed_in": "r²SCAN", "starting_structure": "a calculated one from the Materials Project"}, "ground_state": {"method": "r²SCAN", "program": "our DFT code", "energy_above_hull_meV_per_atom": 0, "magnetic_order_without_4f_moments": "none"}, "run_times": {"this_property": ["Our DFT code, r²SCAN single point with density of states (64 atoms, 3×3×3 k-mesh, 7×7×7 k-mesh for the density of states): 6.5 min on 16 vCPUs (Intel Xeon)."]}}